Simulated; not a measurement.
{"formula": "Pd2CuIn", "space_group": "P4/mmm", "property": "relaxed structure and formation energy", "method": {"name": "r²SCAN", "program": "dft", "known_error": "On alloys and other crystals with few anions or none in our tests, it missed measured formation enthalpies by 0.05 eV per atom and volumes by 1.5% on average. Its competing phases and elements may have used any of our builds. Put on one zero, their energies agreed within 0.13 meV per atom in nine of ten, but about one magnetic run in fifty ended in another state."}, "notes": ["A learned potential took the relaxation's first steps, and DFT finished it. No distortion of lower symmetry was looked for, except any that an order of spins or orbitals brings, so the crystal may be unstable against one.", "The hull is built from a list of measured and predicted phases of these elements, in the same method. Most of those were relaxed by a learned potential and then loosely by DFT, which in a few left the potential's cell as it was.", "In our tests the cohesive energies of 22 transition metals missed by 0.4 eV per atom on average, and a compound carries its elements' errors in proportion.", "The states at the Fermi level are averaged over about 0.1 eV.", "The formation energy is relative to fcc Pd (ferromagnetic in r²SCAN, unlike the real metal; the moments lower that metal by about 10 meV per Pd atom), fcc Cu and tetragonal In."], "structure": {"cell": {"a": 4.063, "c": 3.693}, "sites": [["Pd", "2e", 0, 0.5, 0.5], ["Cu", "1a", 0, 0, 0], ["In", "1c", 0.5, 0.5, 0]], "relaxed_in": "r²SCAN", "before_relaxation": {"source": "a calculated one from the Open Quantum Materials Database", "space_group": "P4/mmm", "cell": {"a": 4.097, "c": 3.752}, "sites": [["Pd", "2e", 0, 0.5, 0.5], ["Cu", "1a", 0, 0, 0], ["In", "1c", 0.5, 0.5, 0]]}}, "values": {"formation_energy_eV_per_atom": -0.427, "energy_above_hull_meV_per_atom": 16, "cohesive_energy_eV_per_atom": 4.05, "band_gap_eV": 0.0, "states_at_fermi_level_per_eV_per_atom": 0.23, "unenhanced_sommerfeld_coefficient_mJ_per_K2_per_mol_of_atoms": 0.55, "density_g_per_cm3": 10.65, "volume_Å3_per_atom": 15.24, "magnetic_order": "none", "dimensions_of_bonding": 3, "is_polar": false, "nearest_neighbours_Å": {"Pd–Cu": 2.75, "Pd–In": 2.75}, "neighbours": {"Pd": "4 Cu at 2.75 Å, 4 In at 2.75 Å and 4 Pd at 2.87 Å [cuboctahedron]", "Cu": "8 Pd at 2.75 Å and 4 In at 2.87 Å [cuboctahedron]", "In": "8 Pd at 2.75 Å and 4 Cu at 2.87 Å [cuboctahedron]"}, "shortest_distances_of_other_pairs_Å": {"Cu–Cu": 3.69, "In–In": 3.69}, "lowest_mixture_of_other_formulas": [{"formula": "Pd2In", "space_group": "Pnma", "share_of_atoms": 0.75, "formation_energy_eV_per_atom": -0.566, "structure_is_from": "the Materials Project"}, {"formula": "Cu", "share_of_atoms": 0.25}], "energy_above_that_mixture_meV_per_atom": -2}, "notes_on_the_results": {"notes": ["The crystal lies 16 meV per atom above another structure of this formula, one from OQMD in space group I4/mmm. That structure has a formation energy of −0.442 eV per atom and 15.2 Å³ per atom, and is listed with 4 atoms in its primitive cell. On its own mesh of k-points, that structure's gap is zero in r²SCAN.", "The relaxed crystal is itself among the listed phases, one built by analogy with a form of Pt₂CuIn.", "No lower state came from starting with parallel spins.", "Its electrons could fill whole bands, but these overlap the next by at least 1.81 eV."]}, "run_times": {"relaxation_and_ground_state": ["The learned potential PET-MAD, first guess at the structure, which DFT may not use (4 atoms): 9 s on 4 vCPUs (AMD EPYC).", "r²SCAN single point, 4 runs (4 atoms): from 6 s (128 k-points, spin-polarised) to 9 s (500 k-points, spin-polarised, light settings) on 4 vCPUs (AMD EPYC), summing to 30 s.", "r²SCAN relaxation (4 atoms, 588 k-points, 5 steps): 9 s on 4 vCPUs (AMD EPYC).", "r²SCAN relaxation (4 atoms, 3,328 k-points, 6 steps): 12 s on 16 vCPUs (AMD EPYC).", "r²SCAN single point with band energies (4 atoms, 686 k-points, bands at 326 k-points): 12 s on 4 vCPUs (AMD EPYC).", "Together these used 7.2 vCPU-minutes."]}}